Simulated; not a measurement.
{"formula": "Tm2Fe2Si2C", "space_group": "C2/m", "property": "Bader charges", "method": {"name": "r²SCAN, with Bader's analysis of the density", "program": "our DFT code", "known_error": "In our tests on ten compounds of lanthanides with 4f in the core, our DFT code's charge on the lanthanide was 0.03 to 0.08 e higher than VASP's, and no other element's differed by more."}, "notes": ["A Bader charge is not an oxidation state: in a salt it's usually smaller, and in an alloy it also counts how the atoms share the space.", "Our own script averages the atoms' charges, and gives any maximum of the density on a bond between two like atoms of a non-metal or metalloid to those atoms.", "Electrons between the atoms, as in an electride, count as an atom's unless the density has a maximum there.", "The remaining notes are on the crystal's structure and ground state.", "Tm is calculated as trivalent, with its 4f electrons held in the core, so their moment and levels are left out. Its PAW file is pslibrary's, regenerated with an added f projector that was set by agreement with VASP.", "r²SCAN can give a metal moments that are too large, or that the real one lacks, and can choose the wrong order."], "caution": "The crystal's structure or ground state is in some doubt; see the notes after the results.", "structure": {"cell": {"a": 10.448, "b": 3.883, "c": 6.676, "beta": 129.17}, "sites": [["Tm", "4i", 0.4416, 0, 0.1745], ["Fe", "4i", 0.2024, 0, 0.3048], ["Si", "4i", 0.1565, 0, 0.6047], ["C", "2a", 0, 0, 0]], "relaxed_in": "r²SCAN", "starting_structure": "a calculated one from the Materials Project"}, "values": {"mean_charges_e": {"Tm": 1.66, "Fe": -0.19, "Si": -0.73, "C": -1.49}, "mean_basin_volumes_Å3": {"Tm": 14.5, "Fe": 13.2, "Si": 18.5, "C": 12.7}}, "ground_state": {"method": "r²SCAN", "program": "our DFT code", "energy_above_hull_meV_per_atom": 0, "magnetic_order_without_4f_moments": "antiferromagnetic"}, "notes_on_the_results": {"notes": ["The remaining notes are on the crystal's structure and ground state.", "In its magnetic order, a distortion shifts atoms by up to 0.01 Å, which is averaged out in the structure that is given."]}, "run_times": {"this_property": ["Our DFT code, r²SCAN single point with Bader charges (14 atoms, 576 k-points, spin-polarised): 1.7 min on 16 vCPUs (AMD EPYC)."]}}